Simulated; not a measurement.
{"formula": "Ca2Pd4Ge3", "space_group": "Cmce", "property": "plasma frequency and Fermi velocity", "method": {"name": "r²SCAN", "program": "The DFT code and BoltzTraP2 26.3.1", "known_error": "In our tests on 28 metals, its plasma frequencies missed the measured ones by 13% in the median and were mostly too high, most of all in the magnets Fe and FeSn, at 1.7 and 2.6 times the measured."}, "notes": ["BoltzTraP2 interpolated the bands from 5616 irreducible k-points. The sums over the Fermi surface are at 300 K, without spin–orbit coupling. The plasma frequency is Drude's, unscreened. All electrons are taken to have one mean free path λ, which isn't calculated. Correlations that make electrons heavier are left out."], "values": {"plasma_frequency_eV": 4.0, "rms_fermi_velocity_1e5_m_per_s": 5.14, "resistivity_times_mean_free_path_1e-16_ohm_m2": 17.0, "lowest_plasma_frequency_eV": 3.91, "highest_plasma_frequency_eV": 4.1, "resistivity_times_mean_free_path_along_best_axis_1e-16_ohm_m2": 16.0, "resistivity_times_mean_free_path_along_worst_axis_1e-16_ohm_m2": 17.6}, "structure": {"cell": {"a": 5.694, "b": 15.198, "c": 7.478}, "sites": [["Ca", "8f", 0, 0.1037, 0.4078], ["Pd", "8e", 0.25, 0.4309, 0.25], ["Pd", "8f", 0, 0.1789, 0.0139], ["Ge", "4a", 0, 0, 0], ["Ge", "8e", 0.25, 0.2633, 0.25]], "relaxed_in": "r²SCAN", "starting_structure": "a calculated one from the Alexandria database"}, "ground_state": {"method": "r²SCAN", "program": "dft", "energy_above_hull_meV_per_atom": 52, "magnetic_order": "none"}, "notes_on_the_results": {"notes": ["The plasma frequency is 4.10 eV along b, 4.00 along a and 3.91 along c, with a root mean square of 4.00. On their own k-mesh, these sums have 0.42 states per eV and atom at the Fermi level.", "The resistivity times λ is 16.0 × 10⁻¹⁶ Ω m² along b, 17.5 along a and 17.6 along c, with a harmonic mean of 17.0."]}, "run_times": {"this_property": ["r²SCAN single point with band energies, 20 runs (18 atoms, 160 k-points): from 18 s (bands at 50 k-points) to 3.9 min (bands at 802 k-points) on 16 vCPUs, summing to 21 min.", "BoltzTraP2, band interpolation and Boltzmann transport, 5 runs (18 atoms, 8 bands): from 3 s (50 irreducible k-points) to 23 s (1,994 irreducible k-points) on 4 vCPUs, summing to 43 s.", "BoltzTraP2, band interpolation and Boltzmann transport (18 atoms, 8 bands, 5,616 irreducible k-points): 1.9 min on 32 vCPUs (AMD EPYC).", "Together these used 6.8 vCPU-hours."]}}